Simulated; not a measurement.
{"compound": "In2(C5H10N)2(Me)4", "formula": "C14H32In2N2", "g_per_mol": 458.1, "ligands_with_charges_guessed_from_their_bond_lengths": {"C5H10N": "[NH-]C1CCCC1, bound by 1 N to 2 metal atoms in the start", "Me": "[CH3-], bound by 1 C in the start"}, "crystal": "This packing is hypothetical. The start is the measured structure of Al2(C5H10N)2(Me)4 (at 295 K, Craig et al., 2000, doi:10.1107/S0108270199012639; COD 2010530), with its Al replaced by In. A real crystal of the compound, if there is one, may pack or join in another way, which would probably make it less volatile. As it's used here, it's in P4_12_12 and is made of molecules, with 4 C14H32In2N2 in a primitive cell.", "method": "Plane-wave PAW DFT in VASP 6.6.1, at 520 eV, without spin–orbit coupling. rev-vdW-DF2 relaxed the crystal, with its cell and in its starting symmetry unless a mode at Γ proved clearly unstable, and the free molecule. r²SCAN-D4, r²SCAN+rVV10 and, in all but the dearest crystals, PBE0-D4 are single points on those structures. The compound is taken to stay this crystal and to evaporate whole: melting, other crystal forms, the loss of a ligand and decomposition weren't calculated, so a value doesn't show that it can be sublimed. Each molecule is in a cube that keeps it over 9 Å from its images, with a dipole correction. The crystal's k-mesh is 2×2×2 for its energies, in a primitive cell of 12.3×12.0×12.0 Å, and repeats over at least 10.5 Å for its relaxation. PBE0's exact exchange is cut off at 7 Å in both phases. No other size of molecule was tried in the vapour. Every method shares rev-vdW-DF2's harmonic vibrations. The crystal has no thermal expansion or disorder, which overstates the entropy of sublimation and the pressure. The gas is ideal, with one conformer and any mirror image. Above its melting point the real pressure is the liquid's, which is lower. The vibrations come from finite differences, of 0.007 Å in the gas and 0.007 Å in the crystal, in a cell of 200 atoms at one k-point, with Phonopy and no dipole–dipole correction. Imaginary modes count as real, and none as under 8 cm⁻¹. By our own approximation, each group that can turn has a weak further spring, so that its entropy tends to a free rotor's and doesn't grow without limit.", "known_errors": ["In a check against measurements, rev-vdW-DF2 met our marks for enthalpies and temperatures, but missed our mark for changes between like compounds. They're mostly halides, carbonyls, cyclopentadienyls and β-diketonates, with no amide or alkoxide. Some vibrations, single points and gases' shapes were redone after its first scores.", "On 69 measured crystals the enthalpy's mean error was 13% in rev-vdW-DF2, 13% in r²SCAN-D4, 19% in r²SCAN+rVV10 and 11% in PBE0-D4, with biases of +8%, +3%, +17% and +3%. Part of that is the measurements', as two of one compound differ by 13% on average, in the 39 that have several. In rev-vdW-DF2 the change between 92 like pairs was off by 14 kJ/mol (81% of its mean size), with the right sign in 40 of the 53 changes of 10 kJ/mol or more.", "On 29, the kelvins at which a measured pressure is reached were off by 8%, 12%, 8% and 12%, in that order of methods, and the pressures by a mean 1.0, 1.6, 1.0 and 1.7 powers of ten. For the 16 metal-organics, hypothetical packings included, log10 of the calculated pressure over the measured one averaged +1.2, +1.9, +0.1 and +2.4, and 9 M(acac)3's entropies of sublimation were 12 to 20% too high, which r²SCAN+rVV10's high enthalpies offset.", "Hypothetical packings were off by 24% in 25 enthalpies and 15% in 6 temperatures, in rev-vdW-DF2. The worst temperature, ZrBr4's, was off by -44%.", "A second DFT program, our DFT code, repeated 44 early crystals' static energies on the same structures. It differed by a mean 1.5% in r²SCAN+rVV10, but was always lower in rev-vdW-DF2: by 4 to 7% for compounds with carbon, and by up to 18% for halides.", "In small crystals, 680 eV (six tested) or finer grids (five) moved the static energies by 0.6% at most. Another 3 Å on the least vacuum and the mesh's least repeat (eleven) moved them by up to 0.3%, or 2% in SbI3. A larger cell for the vibrations moved six crystals' entropies by up to 1.6%, and their lowest optical modes by up to 7%, but in 39 whose first cell had forces of over 0.04 eV/Å it moved the entropy by up to 6%, and in 17 of those a low mode by 10 to 58%. ", "For a random 30 early molecules of over 35 atoms, a longer search of the gas's shapes, from another seed, gained at most 0.6 kJ/mol (0.3% of the static energy). "], "spin": {"net_unpaired_electrons": "0", "about": "No other spin of the crystal's own molecule was calculated. The monomer's spin was chosen separately."}, "sublimation": [{"change": "In2(C5H10N)2(Me)4, crystal → In2(C5H10N)2(Me)4, gas", "static_energy_kJ_per_mol": {"rev-vdW-DF2": 127.3, "r²SCAN-D4": 117.2, "r²SCAN+rVV10": 133.9, "PBE0-D4": 114.7, "range": "19.2 kJ/mol, 16% of their mean size"}, "enthalpy_at_298_K_kJ_per_mol": {"rev-vdW-DF2": 122.1, "r²SCAN-D4": 112.0, "r²SCAN+rVV10": 128.8, "PBE0-D4": 109.6, "range": "19.2 kJ/mol, 16% of their mean size"}, "entropy_at_298_K_and_1_bar_J_per_mol_K": 271, "zero_point_change_kJ_per_mol": -5.1}, {"change": "1/2 In2(C5H10N)2(Me)4, crystal → InC7H16N (the monomer), gas", "static_energy_kJ_per_mol": {"rev-vdW-DF2": 163.1, "r²SCAN-D4": 167.7, "r²SCAN+rVV10": 178.6, "PBE0-D4": 165.9, "range": "15.5 kJ/mol, 9% of their mean size"}, "enthalpy_at_298_K_kJ_per_mol": {"rev-vdW-DF2": 156.7, "r²SCAN-D4": 161.2, "r²SCAN+rVV10": 172.1, "PBE0-D4": 159.4, "range": "15.4 kJ/mol, 9% of their mean size"}, "entropy_at_298_K_and_1_bar_J_per_mol_K": 255, "zero_point_change_kJ_per_mol": -6.4}], "vapour_pressure_over_the_crystal": {"°C": [25, 50, 100, 150], "log10_Pa": {"r²SCAN-D4": [-0.5, 1.0, 3.4, 5.3], "r²SCAN+rVV10": [-3.4, -1.7, 1.1, 3.2], "PBE0-D4": [-0.1, 1.4, 3.8, 5.6]}, "K_at_which_it_is_133_Pa_(1_Torr)": {"rev-vdW-DF2": 375, "r²SCAN-D4": 344, "r²SCAN+rVV10": 396, "PBE0-D4": 336, "range": "60 K, 17% of their mean size"}, "share_of_the_molecules_there": {"In2(C5H10N)2(Me)4": {"rev-vdW-DF2": 1.0, "r²SCAN-D4": 1.0, "r²SCAN+rVV10": 1.0, "PBE0-D4": 1.0}, "InC7H16N (the monomer)": {"rev-vdW-DF2": 2.4e-06, "r²SCAN-D4": 5.3e-09, "r²SCAN+rVV10": 3e-07, "PBE0-D4": 2.8e-09}}}, "parts_of_the_first_static_energy_kJ_per_mol": {"parting_the_rigid_molecules_in_rev-vdW-DF2": 134.2, "their_relaxing_in_the_gas_in_rev-vdW-DF2": -6.9, "the_D4_term_of_r²SCAN-D4": 78.8, "the_D4_term_of_PBE0-D4": 131.9}, "in_rev-vdW-DF2": {"mean_bonds_Å": {"relaxed_crystal": {"In–C": 2.182, "In–N": 2.25}, "gas": {"In–C": 2.178, "In–N": 2.257}}, "crystal": {"stability": "In its first symmetry it had an imaginary mode at Γ, so it was pushed along that and relaxed again. That lowered it by 1.5 kJ/mol, and every value is of this lower form, of which the measured one may be an average.", "density_g_per_cm3": 1.708, "short_contacts_between_molecules_Å": {"C···H": 2.54, "H···H": 2.18, "N···C": 3.55, "In···C": 4.25}, "lowest_optical_modes_at_Γ_cm-1": "25 27 30 31 31 32 36 36 37 38 40 42", "space_group": "P2_1", "hall_symbol": "P 2yb", "cell_Å_and_degrees": [12.03, 12.302, 12.037, 90.0, 90.374, 90.0], "fractional_sites": "In 0.2423 0.3106 0.5823; In 0.4173 0.1894 0.7575; In 0.0815 0.5599 0.2568; In 0.2571 0.4402 0.0815; N 0.3562 0.3586 0.7236; N 0.2761 0.1413 0.6435; N 0.2218 0.6087 0.1441; N 0.1442 0.3914 0.2216; C 0.4649 0.6460 0.6988; C 0.5616 0.5880 0.7618; C 0.3004 0.8534 0.5363; C 0.2383 0.9113 0.4390; C 0.3758 0.5577 0.6777; C 0.5137 0.4776 0.7971; C 0.3221 0.9422 0.6247; C 0.2028 0.0218 0.4864; C 0.4337 0.4483 0.7014; C 0.2983 0.0514 0.5663; C 0.0708 0.3510 0.6228; C 0.3426 0.3426 0.4355; C 0.3770 0.1491 0.9290; C 0.5644 0.1578 0.6574; C 0.2606 0.8384 0.9405; C 0.1970 0.8961 0.0362; C 0.9403 0.1618 0.2609; C 0.0358 0.1042 0.1968; C 0.2953 0.7279 0.9886; C 0.1752 0.8076 0.1244; C 0.9884 0.2725 0.2951; C 0.1244 0.1924 0.1755; C 0.1993 0.6983 0.0667; C 0.0667 0.3018 0.1992; C 0.1205 0.5985 0.4296; C 0.9336 0.5909 0.1554; C 0.4298 0.4016 0.1207; C 0.1555 0.4093 0.9336; H 0.4311 0.7141 0.7476; H 0.4944 0.6812 0.6204; H 0.5936 0.6357 0.8324; H 0.6322 0.5749 0.7051; H 0.2506 0.7862 0.5704; H 0.3786 0.8170 0.5073; H 0.1679 0.8636 0.4064; H 0.2958 0.9243 0.3690; H 0.3391 0.5614 0.5936; H 0.3065 0.5663 0.7370; H 0.5777 0.4148 0.8121; H 0.4650 0.4858 0.8746; H 0.4064 0.9386 0.6610; H 0.2630 0.9341 0.6943; H 0.1878 0.0844 0.4221; H 0.1252 0.0137 0.5348; H 0.4843 0.4254 0.6283; H 0.3716 0.0742 0.5158; H 0.0197 0.3590 0.5471; H 0.0684 0.4281 0.6687; H 0.0352 0.2868 0.6753; H 0.3289 0.2820 0.3695; H 0.3238 0.4242 0.4028; H 0.4313 0.3406 0.4586; H 0.4527 0.1411 0.9799; H 0.3310 0.0719 0.9315; H 0.3245 0.2133 0.9646; H 0.6301 0.2186 0.6712; H 0.5975 0.0763 0.6761; H 0.5412 0.1597 0.5687; H 0.3084 0.3814 0.7901; H 0.2094 0.1187 0.6912; H 0.3320 0.8857 0.9104; H 0.2045 0.8260 0.8687; H 0.2455 0.9640 0.0714; H 0.1188 0.9315 0.0053; H 0.9107 0.1147 0.3325; H 0.8680 0.1740 0.2052; H 0.0706 0.0357 0.2447; H 0.0045 0.0696 0.1184; H 0.3723 0.7363 0.0390; H 0.3109 0.6653 0.9248; H 0.0906 0.8113 0.1593; H 0.2339 0.8159 0.1951; H 0.0388 0.2644 0.3721; H 0.9246 0.3351 0.3105; H 0.1598 0.1886 0.0913; H 0.1946 0.1840 0.2348; H 0.1263 0.6753 0.0150; H 0.0151 0.3247 0.1261; H 0.1065 0.5263 0.4817; H 0.0678 0.6651 0.4597; H 0.2082 0.6229 0.4369; H 0.8677 0.5304 0.1694; H 0.9003 0.6725 0.1726; H 0.9562 0.5879 0.0670; H 0.4825 0.4725 0.1033; H 0.4589 0.3325 0.0708; H 0.4375 0.3807 0.2093; H 0.1697 0.4697 0.8677; H 0.1726 0.3277 0.9004; H 0.0671 0.4125 0.9562; H 0.2884 0.6316 0.1927; H 0.1928 0.3686 0.2882"}, "gas": {"In2(C5H10N)2(Me)4": {"search": "The learned potential OrbMol-v2 relaxed 24 shaken starts, with any groups turned, and no other isomer tried. DFT relaxed the shape that it has in the crystal's start, and the potential's lowest. They ended within 0.3 kJ/mol.", "ligand_atoms_at_bonding_distance": "In has 2 C and 2 N (×2)", "dipole_D": 0.05, "symmetry_within_0.3_Å": {"symmetry_number": 2}, "lowest_modes_cm-1": "16 22 23 29 40 51 54 62 64 64 64 73", "structure_Å": "In -1.345 0.386 0.975; In 1.045 0.145 -1.340; N -1.046 -0.639 -1.015; N 0.637 1.364 0.517; C -2.662 -4.062 -1.213; C -1.489 -4.190 -2.234; C 3.751 2.134 2.537; C 2.633 2.163 3.627; C -2.641 -2.594 -0.736; C -0.940 -2.765 -2.404; C 3.018 1.927 1.195; C 1.307 2.113 2.851; C -1.219 -2.096 -1.048; C 1.653 1.327 1.576; C -2.901 1.885 0.714; C -0.928 -1.121 2.492; C 0.988 1.502 -3.040; C 2.384 -1.458 -0.720; H -3.630 -4.326 -1.665; H -2.512 -4.750 -0.367; H -1.809 -4.632 -3.189; H -0.703 -4.847 -1.828; H 4.345 3.060 2.534; H 4.454 1.310 2.730; H 2.705 3.045 4.279; H 2.717 1.279 4.279; H -2.909 -2.477 0.325; H -3.352 -1.983 -1.324; H 0.125 -2.737 -2.685; H -1.505 -2.216 -3.182; H 3.577 1.295 0.487; H 2.836 2.897 0.696; H 0.482 1.661 3.424; H 0.989 3.131 2.554; H -0.524 -2.528 -0.300; H 1.801 0.265 1.854; H -2.910 2.590 1.557; H -3.890 1.412 0.645; H -2.717 2.450 -0.213; H -0.717 -0.652 3.463; H -1.783 -1.800 2.617; H -0.051 -1.715 2.194; H 0.915 0.944 -3.984; H 1.894 2.124 -3.073; H 0.113 2.163 -2.956; H 2.373 -2.282 -1.449; H 3.417 -1.095 -0.629; H 2.065 -1.852 0.256; H -1.683 -0.229 -1.711; H 0.487 2.347 0.256"}, "InC7H16N (the monomer)": {"search": "The learned potential OrbMol-v2 relaxed 32 shaken starts, with its groups turned and its ligands swung about the metal. DFT relaxed the shape that it has in the crystal's start, and the potential's lowest. They ended within 0.3 kJ/mol.", "net_unpaired_electrons": 0, "ligand_atoms_at_bonding_distance": "In has 2 C and 1 N", "dipole_D": 0.56, "symmetry_within_0.3_Å": {"symmetry_number": 1, "is_chiral": true}, "lowest_modes_cm-1": "12 25 31 39 53 57 98 103 129 192 343 345", "structure_Å": "In -1.040 -0.390 0.809; N 0.680 -0.536 -0.296; C -1.822 1.632 0.791; C -1.630 -2.273 1.702; C 3.338 1.695 -1.759; C 2.572 1.241 -3.041; C 2.804 0.801 -0.630; C 1.500 0.242 -2.556; C 1.349 0.507 -1.043; H 1.158 -1.435 -0.381; H -2.738 1.711 1.388; H -2.041 1.928 -0.245; H -1.066 2.317 1.197; H -1.726 -2.166 2.790; H -2.600 -2.594 1.298; H -0.875 -3.038 1.478; H 4.430 1.625 -1.875; H 3.111 2.750 -1.538; H 3.249 0.780 -3.776; H 2.111 2.106 -3.541; H 2.876 1.258 0.369; H 3.352 -0.159 -0.596; H 0.542 0.327 -3.091; H 1.850 -0.799 -2.681; H 0.767 1.442 -0.913"}}}, "doubts": ["In is larger than Al, and has few and small ligands here, so the real compound may well form bridges, and be far less volatile."], "run_times": ["r²SCAN single point on a molecule, to choose its spin, in VASP, 2 runs (25 to 50 atoms): 49 to 64 s each on 16 vCPUs (AMD EPYC, Intel Xeon).", "rev-vdW-DF2 relaxation of a crystal and its cell in VASP, 2 runs (200 atoms): 1,113 to 1,168 s each on 16 vCPUs (AMD EPYC, Intel Xeon).", "rev-vdW-DF2 force constants of a crystal by finite differences in VASP, 13 runs (200 atoms): 3,241 to 9,119 s each on 16 vCPUs (AMD EPYC, Intel Xeon).", "phonons and free energies from the force constants, in Phonopy, 2 runs (200 atoms): 8 to 12 s each on 4 vCPUs (AMD EPYC).", "single points on a crystal, up to r²SCAN+rVV10, in VASP (200 atoms): 1,785 s on 16 vCPUs (AMD EPYC).", "single points on a crystal, up to PBE0, in VASP (200 atoms): 6,669 s on 32 vCPUs (AMD EPYC).", "rev-vdW-DF2 single point on a molecule in its crystal's shape, in VASP, 2 runs (50 atoms): 189 to 194 s each on 16 vCPUs (AMD EPYC, Intel Xeon).", "a search of a molecule's shapes, with the learned potential OrbMol-v2, 3 runs (25 to 50 atoms): 38 to 107 s each on 8 vCPUs (Intel Xeon).", "rev-vdW-DF2 relaxation of a molecule in VASP, 4 runs (25 to 50 atoms): 415 to 800 s each on 16 vCPUs (AMD EPYC, Intel Xeon).", "rev-vdW-DF2 force constants of a molecule by finite differences in VASP, 7 runs (25 to 50 atoms): 1,745 to 2,733 s each on 16 vCPUs (AMD EPYC, Intel Xeon).", "single points on a molecule, up to r²SCAN+rVV10, in VASP, 2 runs (25 to 50 atoms): 249 to 927 s each on 16 vCPUs (AMD EPYC).", "single points on a molecule, up to PBE0, in VASP, 2 runs (25 to 50 atoms): 329 to 676 s each on 16 vCPUs (AMD EPYC)."]}